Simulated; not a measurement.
{"formula": "C6H8N2O6", "space_group": "C2/c", "property": "Bader charges", "method": {"name": "r²SCAN+rVV10, with Bader's analysis of the density", "program": "our DFT code", "known_error": "In our tests on over 100 crystals, our DFT code's and VASP's mean charges of an element differed by 0.01 e in the median, and by about 0.3 e at most, in perchlorates, where our DFT code's match a calculation with all the electrons."}, "notes": ["Sites are numbered by element in the order of the structure's list, and are given only where an element's atoms differ by 0.05 e or more.", "A Bader charge is not an oxidation state: in a salt it's usually smaller, and in an alloy it also counts how the atoms share the space.", "Our own script averages the atoms' charges, and gives any maximum of the density on a bond between two like atoms of a non-metal or metalloid to those atoms.", "The remaining notes are on the crystal's structure and ground state.", "In a crystal of molecules, the gap in r²SCAN+rVV10 was typically 35 to 45% narrower than by G₀W₀ in our tests."], "values": {"mean_charges_e": {"C": 0.98, "H": 0.52, "O": -1.24, "N": -1.28}, "charges_of_unlike_sites_e": {"C1": 0.61, "C2": 0.58, "C3": 1.73, "H1": 0.63, "H2": 0.63, "H3": 0.67, "H4": 0.14}, "mean_basin_volumes_Å3": {"C": 7.2, "H": 2.3, "O": 16.5, "N": 13.8}}, "structure": {"cell": {"a": 5.251, "b": 12.82, "c": 11.351, "beta": 99.64}, "sites": [["C", "8f", 0.0858, 0.0487, 0.2089], ["C", "8f", 0.0984, 0.2271, 0.216], ["C", "8f", 0.1516, 0.0461, 0.6428], ["H", "8f", 0.0527, 0.2488, 0.5438], ["H", "8f", 0.0731, 0.3485, 0.9123], ["H", "8f", 0.096, 0.3985, 0.4464], ["H", "8f", 0.187, 0.2982, 0.191], ["O", "8f", 0.0058, 0.1163, 0.8839], ["O", "8f", 0.0646, 0.3246, 0.544], ["O", "8f", 0.1198, 0.4582, 0.3879], ["N", "8f", 0.1822, 0.1383, 0.1763]], "relaxed_in": "r²SCAN+rVV10", "starting_structure": "a measured one from the Crystallography Open Database"}, "ground_state": {"method": "r²SCAN+rVV10", "program": "our DFT code", "energy_above_hull_meV_per_atom": 180, "magnetic_order": "none"}, "notes_on_the_results": {"notes": ["The remaining notes are on the crystal's structure and ground state.", "Its volume ends 7% smaller than in the measured structure from which it began. The calculation leaves out thermal and zero-point expansion.", "Another structure of this formula, in space group P-1, made of separate C₆H₄O₄N₂ and H₂O groups whose atoms are bonded differently, lies 16 meV per atom below the crystal."]}, "run_times": {"this_property": ["Our DFT code, r²SCAN+rVV10 single point with Bader charges (44 atoms, 120 k-points): 20 s on 16 vCPUs (Intel Xeon)."]}}